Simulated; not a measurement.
{"formula": "YMnCoP2", "space_group": "I-4m2", "property": "plasma frequency and Fermi velocity", "method": {"name": "r²SCAN", "program": "The DFT code and BoltzTraP2 26.3.1", "known_error": "In our tests on 28 metals, its plasma frequencies missed the measured ones by 13% in the median and were mostly too high, most of all in the magnets Fe and FeSn, at 1.7 and 2.6 times the measured."}, "notes": ["BoltzTraP2 interpolated the bands from 264 irreducible k-points. The sums over the Fermi surface are at 300 K, without spin–orbit coupling. The plasma frequency is Drude's, unscreened. All electrons are taken to have one mean free path λ, which isn't calculated. Correlations that make electrons heavier are left out.", "The remaining notes are on the crystal's structure and ground state.", "r²SCAN puts the magnetic metals Cr, Fe and Co too low in energy beside many of their compounds, so one that has been made can seem unstable, most of all where that element is among its competing phases."], "structure": {"cell": {"a": 3.807, "c": 9.597}, "sites": [["Y", "2a", 0, 0, 0], ["Mn", "2c", 0, 0.5, 0.25], ["Co", "2d", 0, 0.5, 0.75], ["P", "4e", 0, 0, 0.3657]], "relaxed_in": "r²SCAN", "starting_structure": "a calculated one from the Alexandria database"}, "values": {"plasma_frequency_eV": 3.85, "rms_fermi_velocity_1e5_m_per_s": 4.73, "resistivity_times_mean_free_path_1e-16_ohm_m2": 15.9, "lowest_plasma_frequency_eV": 3.3, "highest_plasma_frequency_eV": 4.75, "resistivity_times_mean_free_path_along_best_axis_1e-16_ohm_m2": 10.9, "resistivity_times_mean_free_path_along_worst_axis_1e-16_ohm_m2": 20.5}, "ground_state": {"method": "r²SCAN", "program": "dft", "energy_above_hull_meV_per_atom": 181, "magnetic_order": "none"}, "notes_on_the_results": {"notes": ["The plasma frequency is 3.30 eV in the ab plane and 4.75 along c, with a root mean square of 3.85. On their own k-mesh, these sums have 0.35 states per eV and atom at the Fermi level.", "The resistivity times λ is 20.5 × 10⁻¹⁶ Ω m² in the ab plane and 10.9 along c, with a harmonic mean of 15.9."]}, "run_times": {"this_property": ["r²SCAN single point with band energies, 3 runs (5 atoms, 600 k-points): from 11 s (bands at 108 k-points) to 21 s (bands at 320 k-points) on 4 vCPUs (AMD EPYC), summing to 46 s.", "BoltzTraP2, band interpolation and Boltzmann transport, 2 runs (5 atoms, 4 bands): 4 s (108 irreducible k-points) and 4 s (264 irreducible k-points) on 4 vCPUs (AMD EPYC).", "Together these used 3.6 vCPU-minutes."]}}